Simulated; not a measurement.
{"formula": "Ba2RuH6", "space_group": "Fm-3m", "property": "electronic permittivity and Born charges", "method": {"name": "HSE06 perturbation theory, with the ions held, on the structure from r²SCAN", "program": "dft", "known_error": "In our tests of HSE06 on 19 crystals without moments, the electronic permittivity was typically 2% from the measured one, and at worst 35% too low."}, "notes": ["The indices and the reflectance, at normal incidence, hold well below the gap and above the vibrations, and the polarisability is by Clausius and Mossotti's relation.", "Tensors have x along a and y in the plane of a and b, and a Born tensor is that of the atom at its site's listed position, with a row for each direction of the field.", "The structure's stability wasn't tested in HSE06.", "The remaining notes are on the crystal's structure and ground state.", "The gap in r²SCAN is typically 20 to 30% too narrow, by our tests."], "structure": {"cell": {"a": 8.031}, "sites": [["Ba", "8c", 0.25, 0.25, 0.25], ["Ru", "4a", 0, 0, 0], ["H", "24e", 0.2151, 0, 0]], "relaxed_in": "r²SCAN", "starting_structure": "a calculated one from the Materials Project"}, "values": {"electronic_permittivity": 3.98, "refractive_index": 2.0, "principal_refractive_indices": [1.996, 1.996, 1.996], "birefringence": 0.0, "reflectance_below_the_gap": 0.11, "electronic_polarisability_Å3_per_formula_unit": 15.4, "electronic_permittivity_tensor": [[3.98, 0, 0], [0, 3.98, 0], [0, 0, 3.98]], "born_charges_e": [{"site": "Ba", "mean": 2.44}, {"site": "Ru", "mean": -2.13}, {"site": "H", "mean": -0.46, "tensor": [[-1.02, 0, 0], [0, -0.18, 0], [0, 0, -0.18]]}]}, "ground_state": {"method": "r²SCAN", "program": "dft", "energy_above_hull_meV_per_atom": 0, "magnetic_order": "none"}, "run_times": {"this_property": ["HSE06 single point (9 atoms, 3×3×3 k-mesh): 6 s on 16 vCPUs (Intel Xeon).", "HSE06 DFPT permittivity and Born charges with their ground state (9 atoms, 3×3×3 k-mesh, further k-points of its own for the field's response): 14 s on 16 vCPUs (Intel Xeon).", "Together these used 5.3 vCPU-minutes."]}}